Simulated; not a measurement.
{"formula": "W2SeS3", "space_group": "Pm", "property": "point defect", "of": {"defect": "F on S's site", "site": ["S", "1b", -0.0016, 0.5, 0.7539]}, "method": {"name": "r²SCAN+rVV10 supercell at one k-point, searched from several starting structures in PBEsol, corrected for its size, and set against HSE06's band edges", "program": "VASP 6.6.1, with our DFT code for the band edges and the permittivity, and pydefect 0.10.1 for the correction", "known_error": "Twenty donors' levels were 0.15 eV from measured ones on average, but the seven deeper than 0.1 eV were 0.4 off and the worst 1.4; formation energies were 0.5 eV off for Schottky and Frenkel pairs, nearly all in halides, and a like calculation of neutral oxygen vacancies was 0.8 eV off."}, "notes": ["F₂ is taken as no richer than at 1000 K and 1 bar, and all else is at 0 K.", "Only the nearest neighbours are listed, so longer bonds may be left out.", "The remaining notes are on the crystal's structure and ground state.", "The gap in r²SCAN+rVV10 is typically 20 to 30% too narrow, by our tests.", "With spin–orbit coupling a gap in r²SCAN+rVV10 is usually too narrow, so it needn't be nearer the real one than the gap without."], "caution": "Some of these results are doubtful; see the notes after them.", "structure": {"cell": {"a": 5.544, "b": 3.204, "c": 7.343, "beta": 120.31}, "sites": [["W", "1a", 0, 0, 0], ["W", "1b", 0.4943, 0.5, 0.9994], ["Se", "1a", 0.8442, 0, 0.2696], ["S", "1a", 0.5032, 0, 0.758], ["S", "1b", -0.0016, 0.5, 0.7539], ["S", "1b", 0.3274, 0.5, 0.2443]], "relaxed_in": "r²SCAN+rVV10", "starting_structure": "a calculated one from the Open Quantum Materials Database"}, "values": {"host_band_gap_eV": 1.54, "stable_charges": [1, 0, -1], "transition_levels": [{"charges": "+1/0", "above_valence_band_eV": 0.8, "below_conduction_band_eV": 0.73}, {"charges": "0/-1", "above_valence_band_eV": 1.27, "below_conduction_band_eV": 0.27}], "formation_energy_with_fermi_level_at_valence_band_top_eV": {"+1": 1.02, "0": 1.82, "-1": 3.09}, "formation_energy_with_fermi_level_in_mid_gap_eV": 1.79, "growth_for_these_energies": {"favours_the_defect": "most", "chemical_potentials_from_elements_at_0_K_eV": {"F": -3.39, "S": -1.38}, "in_equilibrium_with": ["elemental W", "solid WSe₂ from the Materials Project", "solid WF₆ from the Materials Project"]}, "unpaired_electrons": {"+1": 0, "0": 1, "-1": 0}, "capture_of_a_carrier": {"charge_before": 0, "captures": "hole", "zero_phonon_line_eV": 0.8, "relaxation_energy_eV": 0.42, "mean_phonon_energy_meV": 21, "huang_rhys_factor": 19.7, "classical_barrier_to_nonradiative_capture_eV": 0.09, "emission_peak_if_radiative_eV": 0.38, "emission_width_at_300_K_eV": 0.36}}, "ground_state": {"method": "r²SCAN+rVV10", "program": "our DFT code", "energy_above_hull_meV_per_atom": 3, "magnetic_order": "none"}, "notes_on_the_results": {"notes": ["Charges from +1 to −1 were calculated, in a supercell of 48 atoms whose images lie 9.7 Å apart. There, at one mean-value k-point, away from Γ, VASP relaxed eleven defect structures with PBEsol, and then, with r²SCAN+rVV10, the best at each charge that the defect held. A relaxation stops, often at its first step in the second functional, once it is predicted to gain under 4 meV more in the first or 8 meV in the second, and that gain is counted. One that runs out of steps may have up to 50 meV left. The size correction (after Kumagai and Oba) uses a static permittivity of 5.7 to 13.7 by axis. Of three sites it is on the one that is lowest at a charge of +1, by 0.05 and 0.07 eV in PBEsol. Its other charges were started only there, and on another site its levels may differ.", "Aligned by the mean electrostatic potential, HSE06's valence-band top lies 0.22 eV below r²SCAN+rVV10's, and its conduction-band bottom 0.18 eV above r²SCAN+rVV10's, whose gap is 1.13 eV with the supercell's settings. These values leave out spin–orbit coupling, which narrows the ground state's gap by 0.13 eV. Unless it is said below, a deep level stays put while those edges move, so its depth changes by that edge's shift.", "At a charge of +1, it has 3 W at 2.23 Å, where S had 3 W at 2.41 Å, and lies 0.3 Å off the site. At a charge of 0, with one unpaired electron and 67% of the atoms' spin on one W, it has 2 W at 2.16 Å, where S had 3 W at 2.41 Å (of which 1 W is now 2.75 Å away), and lies 0.4 Å off the site. At a charge of −1, it has 2 W at 2.18 to 2.22 Å, where S had 3 W at 2.41 Å (of which 1 W is now 2.98 Å away), and lies 0.5 Å off the site.", "These energies put the crystal 3 meV per atom above its competing phases of other formulas, which is within the functional's error, so it is taken as level with them, which narrows the chemical potentials' range or fixes them.", "At a charge of 0 the defect can capture a hole from the valence-band top, which frees 0.80 eV. The atoms then move, by 3.0 amu^½ Å in mass-weighted distance, and give 0.42 eV to phonons, so the emission peaks at 0.38 eV. By the forces that set off that motion, the phonons' mean energy is 21 meV, and so the Huang–Rhys factor is 20. That makes the band 0.22 eV wide at half its height in the cold, and 0.36 eV at 300 K. The two states' parabolas cross 0.09 eV up, which is the classical barrier to capture without light. Any error in HSE06's gap passes into these energies. Stiff modes rule the phonons' mean energy, so the Huang–Rhys factor is a lower bound. In our tests in GaN, this method's emission peaks were 0.15 to 0.9 eV too low.", "The remaining notes are on the crystal's structure and ground state.", "The crystal's relaxation moved far from the starting structure."]}, "run_times": {"this_property": ["Our DFT code, r²SCAN single point, 2 runs (6 atoms): 7 s (72 k-points) and 13 s (320 k-points) on 4 vCPUs (AMD EPYC).", "Our DFT code, r²SCAN single point with band energies, 3 runs (6 atoms): from 6 s (180 k-points, bands at 4 k-points) to 18 s (72 k-points, bands at 165 k-points) on 4 vCPUs (AMD EPYC), summing to 33 s.", "Our DFT code, HSE06 single point with band energies (6 atoms, 144 k-points, bands at 3 k-points): 67 s on 16 vCPUs (AMD EPYC).", "Our DFT code, r²SCAN DFPT Γ-point phonons, permittivity and Born charges with their ground state (6 atoms, 140 k-points, further k-points of its own for the field's response): 30 s on 16 vCPUs (AMD EPYC).", "pydefect, finite-size charge corrections, 15 runs: 1 to 3 s each on 4 vCPUs (AMD EPYC), summing to 32 s.", "Its runs, timed or not, include those on the perfect crystal, and any on an element, but not those behind its hull of competing phases."]}}